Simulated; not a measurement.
{"formula": "Rb4MnF6", "space_group": "R-3c", "property": "magnetic ground state among collinear orders", "method": {"name": "r²SCAN+U (U = 1.7 eV on Mn)", "program": "dft", "known_error": "On oxides and halides with a U in our tests, it told rightly whether a magnet has a net moment or is an antiferromagnet in 158 of 184, missed measured ordered moments by 0.3 μB on average, and gave an order to 10 of 11 that really have none. Its competing phases and elements may have used any of our builds. Put on one zero, their energies agreed within 0.13 meV per atom in nine of ten, but about one magnetic run in fifty ended in another state."}, "notes": ["The moments are spins alone, and a site's is that within a sphere whose radius is about 0.4 of its atom's shortest bond.", "In our tests on five chlorides and bromides, the gap in r²SCAN with a U was up to 1.5 eV too narrow. We have tested no fluoride, whose gap may be several eV too narrow."], "caution": "Some of these results are doubtful; see the notes after them.", "structure": {"cell": {"a": 10.542, "c": 13.329}, "sites": [["Rb", "6a", 0, 0, 0.25], ["Rb", "18e", 0.3645, 0, 0.25], ["Mn", "6b", 0, 0, 0], ["F", "36f", 0.0214, 0.1752, 0.4067]], "relaxed_in": "r²SCAN+U (U = 1.7 eV on Mn)", "starting_structure": "a calculated one from the Alexandria database"}, "values": {"magnetic_order": "ferromagnetic", "kind_of_order_is_decided_in_this_method": false, "net_moment_μB_per_formula_unit": 5.0, "magnetisation_T": 0.27, "site_moments_μB": {"Mn": 4.28, "F": 0.03}}, "ground_state": {"method": "r²SCAN+U", "program": "dft", "energy_above_hull_meV_per_atom": 16}, "notes_on_the_results": {"notes": ["The lowest orders that were compared lie within 1 meV per magnetic atom of each other, so in this method the crystal would order only below about 10 K, if at all, unless other pairs of spins couple more strongly.", "The magnetic order is undecided, since the lowest states are too close to rank with confidence. One of them has opposed spins and no net moment, and the values are for another.", "This is the lowest state found from five collinear starts. With the full k-points, and relaxed only where that promised a gain, the best other state, in which the share of Mn–Mn pairs that are opposed is all at 6.48 Å, lies within 0.1 meV per Mn of it. The gap depends on the order: in r²SCAN+U and on the same k-points, another state, with opposed spins and no net moment, has a gap that is 0.10 eV wider."]}}